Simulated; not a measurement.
{"formula": "Rh3Au2Bi8", "space_group": "Cmmm", "property": "Mössbauer parameters", "of": {"nucleus": "197Au"}, "method": {"name": "r²SCAN+rVV10", "program": "dft", "known_error": "Those of linear gold(I) were 11 to 38% too small, and those of square-planar gold(III) up to 1.9 mm/s off, most of all where the measured one is near zero."}, "notes": ["Spin–orbit coupling is left out, which can move the gradients at and beside Au and Bi. In our tests it moved some heavy elements' by next to nothing, and Bi's in Bi₂Se₃ by over half."], "structure": {"cell": {"a": 9.625, "b": 14.05, "c": 4.799}, "sites": [["Rh", "2a", 0, 0, 0], ["Rh", "4h", 0.2542, 0, 0.5], ["Au", "4i", 0, 0.2544, 0], ["Bi", "4j", 0, 0.1175, 0.5], ["Bi", "4j", 0, 0.3832, 0.5], ["Bi", "8p", 0.2472, 0.1162, 0]], "relaxed_in": "r²SCAN+rVV10", "starting_structure": "a calculated one from the Alexandria database"}, "values": {"sites": {"Au": {"isomer_shift_mm_per_s": null, "quadrupole_splitting_mm_per_s": 0.38, "Vzz_1e21_V_per_m2": 3.54, "asymmetry": 0.2, "Vzz_axis": "along a"}}}, "ground_state": {"method": "r²SCAN+rVV10", "program": "dft", "energy_above_hull_meV_per_atom": 141, "magnetic_order": "none"}, "notes_on_the_results": {"notes": ["The parameters are for atoms at rest. Velocities are for the γ ray of 77.3 keV. The splitting has the sign of eQVzz, for the ground level's tabulated quadrupole moment Q of +547 mb (Stone, IAEA, INDC(NDS)-0833, 2021).", "At Au the isomer shift comes out as +2.14 mm/s.", "By Löwdin's projections in the DFT code, Au's d orbitals hold 9.69 electrons, and dxy + dx²−y² − (dxz + dyz)/2 − dz² is −0.01, with z along the axis of Vzz. These counts move charge from anions to cations, so they compare only between sites with like neighbours, and to about 0.03 electron. A positive imbalance makes Vzz more positive, but uneven p orbitals, which aren't counted, often outweigh it.", "The isomer shift is against a source in Pt, from the density at the nucleus by a straight line that is fitted to the measured shifts of 12 sites. It misses those by nearly a fifth of their range, so the shift isn't given as a value."]}, "run_times": {"this_property": ["r²SCAN+rVV10 single point with electric field gradients (13 atoms, 600 k-points): 3.4 min on 4 vCPUs (Intel Xeon).", "r²SCAN+rVV10 single point with electric field gradients on a coarser k-mesh as a check (13 atoms, 288 k-points): 2.4 min on 4 vCPUs (Intel Xeon).", "r²SCAN+rVV10 single point (13 atoms, 288 k-points): 35 s on 16 vCPUs (Intel Xeon).", "Together these used 32 vCPU-minutes."]}}